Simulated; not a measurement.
{"formula": "Mg4Se3S", "space_group": "Pmn2_1", "property": "Seebeck coefficient against doping and temperature", "of": {"carriers": "electrons"}, "method": {"name": "Boltzmann equation at a constant relaxation time, on HSE06's bands with spin–orbit coupling, as our own script fitted them to its levels and r²SCAN's", "program": "The DFT code and BoltzTraP2 26.3.1", "known_error": "In our only tests with gaps over 1 eV in r²SCAN, on three oxides and TiCoSb, whose gaps reach 2.2 eV, it fell short of all 14 measured coefficients, typically by a third. Our checks add no k-points between the lines that a note describes, so a value can occasionally be off by several times what they show, above all where many bands cross near an edge, as in a supercell."}, "notes": ["Each mass is that of one parabolic band with as many electrons and the same conductivity or Seebeck coefficient.", "The values without an axis are for grains of all orientations side by side.", "While one sign of carrier conducts, the coefficient depends on how the relaxation time changes with energy, and not on its length. The second set of values has scattering in proportion to the density of states, which in doped crystals missed measurements by more, nearly always falling short, and sometimes had the wrong sign.", "The highest power factor is sought among the dopings of 10¹⁷ to 10²¹ per cm³ that give the coefficient the carriers' own sign, and leave the Fermi level within 0.5 eV of the gap.", "Doping only moves the Fermi level in the static crystal's bands, which is crude at 10²¹ per cm³. Phonon drag and polarons are left out, and whether the crystal can be so doped or so heated isn't calculated.", "The remaining notes are on the crystal's structure and ground state.", "The gap in r²SCAN+rVV10 is typically 20 to 30% too narrow, by our tests."], "caution": "The crystal's structure or ground state is in some doubt; see the notes after the results.", "structure": {"cell": {"a": 8.323, "b": 7.207, "c": 6.699}, "sites": [["Mg", "2a", 0, 0.1541, 0], ["Mg", "2a", 0, 0.8302, 0.4823], ["Mg", "4b", 0.2429, 0.6712, 0.0006], ["Se", "2a", 0, 0.163, 0.6161], ["Se", "4b", 0.2492, 0.3322, 0.1167], ["S", "2a", 0, 0.8316, 0.1162]], "relaxed_in": "r²SCAN+rVV10", "starting_structure": "a calculated one from the Alexandria database"}, "values": {"net_doping_per_cm3": [1e+18, 1e+19, 1e+20, 1e+21], "seebeck_coefficient_microvolt_per_K": {"300 K": [-302, null, -33, null], "600 K": [-391, -202, -65, null], "900 K": [-445, -252, -94, null]}, "seebeck_coefficient_with_scattering_by_density_of_states_microvolt_per_K": {"300 K": [-257, null, -17, null], "600 K": [-343, -157, -35, null], "900 K": [-394, -202, -55, null]}, "seebeck_coefficient_by_axis_microvolt_per_K": {"a": {"300 K": [null, null, -33, null], "600 K": [-390, -202, -65, null], "900 K": [-445, -252, -94, null]}, "b": {"300 K": [-303, -127, -33, null], "600 K": [-392, -202, -65, null], "900 K": [-445, -252, -94, null]}, "c": {"300 K": [null, -126, -33, null], "600 K": [null, -202, -65, null], "900 K": [-445, -252, -94, null]}}, "conductivity_over_relaxation_time_1e18_per_ohm_m_s": {"300 K": [0.12, 1.2, 11, null], "600 K": [0.12, 1.2, 10, null], "900 K": [0.11, 1.1, 10, null]}, "conductivity_over_relaxation_time_by_axis_1e18_per_ohm_m_s": {"a": {"300 K": [null, 1.2, 10, null], "600 K": [0.12, 1.1, 10, null], "900 K": [0.11, 1.1, 10, null]}, "b": {"300 K": [0.12, 1.2, 10, null], "600 K": [0.12, 1.1, 10, null], "900 K": [0.11, 1.1, 10, null]}, "c": {"300 K": [null, 1.3, 11, null], "600 K": [null, 1.2, 11, null], "900 K": [0.12, 1.2, 11, null]}}, "fermi_level_above_the_conduction_band_bottom_eV": {"300 K": [-0.02, 0.07, 0.32, null], "600 K": [-0.1, 0.04, 0.31, null], "900 K": [-0.21, -0.01, 0.3, null]}, "conductivity_mass_in_electron_masses": {"300 K": [0.23, 0.23, 0.27, null], "600 K": [0.24, 0.24, 0.27, null], "900 K": [0.25, 0.25, 0.28, null]}, "seebeck_mass_in_electron_masses": {"300 K": [0.22, null, 0.24, null], "600 K": [0.23, 0.23, 0.24, null], "900 K": [0.23, 0.23, 0.24, null]}, "highest_power_factor_over_relaxation_time_1e10_W_per_m_K2_s": {"300 K": null, "600 K": 5.3, "900 K": 9.6}, "doping_at_that_power_factor_per_cm3": {"300 K": null, "600 K": 3e+19, "900 K": 5e+19}, "seebeck_coefficient_at_that_power_factor_microvolt_per_K": {"300 K": null, "600 K": -134, "900 K": -136}, "gap_of_these_bands_eV": 3.77}, "ground_state": {"method": "r²SCAN+rVV10", "program": "dft", "energy_above_hull_meV_per_atom": 29, "magnetic_order": "none"}, "notes_on_the_results": {"notes": ["The bands are r²SCAN's, corrected by a fit to HSE06's own levels at 36 k-points. Near the edges the fit misses a point that is left out of it by about 2 meV, on average.", "The bands have a gap of 3.77 eV, against a gap of 3.47 eV in r²SCAN with spin–orbit coupling.", "Within 0.3 eV of their bottom, the conduction bands have minima at Γ (one valley).", "The sums count the calculated bands' states within 1.2 eV of the band edges, with BoltzTraP2's limit on the Fermi function's argument (fd._FD_XMAX) set to 60. For the second set, our script finds the mean squared velocity at each energy in bins of 0.005 meV, on up to eight randomly shifted k-meshes.", "BoltzTraP2 interpolated the bands from 281 k-points that symmetry leaves distinct, and misses further points near the edges by about 1 meV. The crystal's lattice planes lie up to 8.3 Å apart, so each k-point near a band edge was put on a line of 12 across the zone, at right angles to those planes. As a check, the sums were repeated with lines of half as many, and with a Fourier series that is smoother from one line to the next, each time with other random shifts. That changes the given tables of Seebeck coefficients and conductivities by 5% or less, with a coefficient's size taken as at least 86 μV/K and at most 500. Any that it changes by over 5%, or doesn't give, is null, as is an axis's coefficient wherever its conductivity is. So is any mass or power factor that rests on one, or itself changes by over 10%, or whose best doping isn't settled.", "A Seebeck coefficient is also null where the Fermi level would lie over 0.5 eV beyond the gap, which wasn't calculated.", "The remaining notes are on the crystal's structure and ground state.", "Learned potentials relaxed some other structures of this formula and put them higher, and DFT didn't calculate them, so one may still be lower."]}, "run_times": {"this_property": ["r²SCAN single point, 2 runs (16 atoms): 16 s (24 k-points) and 39 s (96 k-points) on 4 vCPUs (AMD EPYC).", "r²SCAN single point with band energies (16 atoms, 24 k-points, bands at 72 k-points): 21 s on 16 vCPUs (AMD EPYC).", "r²SCAN single point with band energies, 2 runs (16 atoms, 24 k-points): 16 s (bands at 5 k-points) and 19 s (bands at 9 k-points) on 4 vCPUs (AMD EPYC).", "r²SCAN+SOC single point with band energies, 7 runs (16 atoms, 24 k-points): from 30 s (bands at 6 k-points) to 1.8 min (bands at 64 k-points) on 16 vCPUs, summing to 8.3 min.", "Gaussian-process model of a hybrid's correction to the bands, 3 runs: 1 to 2 s each on 4 vCPUs (AMD EPYC), summing to 4 s.", "HSE06+SOC single point with band energies, 4 runs (16 atoms, 12 k-points, light settings): from 2.2 min (bands at 6 k-points) to 4.8 min (bands at 9 k-points) on 32 vCPUs (AMD EPYC), summing to 14 min.", "BoltzTraP2, band interpolation and Boltzmann transport, 3 runs (16 atoms, 28 bands): from 47 s (193 irreducible k-points) to 65 s (281 irreducible k-points) on 4 vCPUs (AMD EPYC), summing to 2.9 min.", "BoltzTraP2, band interpolation and search for valleys (16 atoms, 28 bands, 96 irreducible k-points): 5 s on 4 vCPUs (AMD EPYC).", "Together these used 9.8 vCPU-hours."]}}